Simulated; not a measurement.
{"formula": "Ti2V2Ni", "space_group": "I4/mmm", "property": "magnetic ordering temperature, exchange couplings and magnons", "method": {"name": "r²SCAN linear response, with a classical Monte Carlo", "program": "The DFT code and UppASD 6.0.2"}, "notes": ["The spins are turned slightly, with all the electrons free to relax, and the energy is mapped on E = −Σ J e·e over pairs of unit vectors, so a positive J favours parallel spins.", "The model leaves out anisotropy, which can hold a collinear order against a small gain.", "The Curie–Weiss temperature is much rougher than an ordering temperature, and can have the wrong sign where couplings compete.", "A coupling's neighbours are the number of such pairs that an atom of its first site has, on average."], "caution": "Some of these results are doubtful; see the notes after them.", "values": {"neel_temperature_K": null, "mean_field_temperature_K": null, "curie_weiss_temperature_K": -314, "model_keeps_the_order": false, "magnon_bandwidth_meV": null, "mean_spins_with_what_they_induce_μB": {"V": 0.77}, "chief_couplings": [{"pair": "V–V", "distance_Å": 2.56, "neighbours": 4, "spins": "half opposed", "J_meV": -13.0}, {"pair": "V–V", "distance_Å": 3.05, "neighbours": 4, "spins": "opposed", "J_meV": -9.2}, {"pair": "V–V", "distance_Å": 4.31, "neighbours": 2, "spins": "parallel", "J_meV": -5.8}, {"pair": "V–V", "distance_Å": 4.31, "neighbours": 2, "spins": "parallel", "J_meV": 1.8}, {"pair": "V–V", "distance_Å": 5.01, "neighbours": 4, "spins": "parallel", "J_meV": 4.1}, {"pair": "V–V", "distance_Å": 5.01, "neighbours": 4, "spins": "opposed", "J_meV": -0.5}, {"pair": "V–V", "distance_Å": 6.1, "neighbours": 4, "spins": "parallel", "J_meV": -1.7}, {"pair": "V–V", "distance_Å": 6.61, "neighbours": 2, "spins": "opposed", "J_meV": 1.6}, {"pair": "V–V", "distance_Å": 6.61, "neighbours": 2, "spins": "parallel", "J_meV": -0.5}, {"pair": "V–V", "distance_Å": 7.85, "neighbours": 4, "spins": "parallel", "J_meV": 0.25}, {"pair": "V–V", "distance_Å": 7.85, "neighbours": 4, "spins": "opposed", "J_meV": 0.15}, {"pair": "V–V", "distance_Å": 8.62, "neighbours": 2, "spins": "parallel", "J_meV": 2.3}, {"pair": "V–V", "distance_Å": 8.62, "neighbours": 2, "spins": "parallel", "J_meV": 1.2}]}, "structure": {"cell": {"a": 3.049, "c": 15.095}, "sites": [["Ti", "4e", 0, 0, 0.4016], ["V", "4e", 0, 0, 0.2044], ["Ni", "2a", 0, 0, 0]], "relaxed_in": "r²SCAN", "starting_structure": "a calculated one from the Alexandria database"}, "ground_state": {"method": "r²SCAN", "program": "dft", "energy_above_hull_meV_per_atom": null, "magnetic_order": "antiferromagnetic", "kind_of_order_is_decided_in_this_method": false}, "notes_on_the_results": {"notes": ["The state that began with all its spins parallel has lost its moments, and lies 1.8 meV per spin above this order in r²SCAN, which is far less than parallel spins do in the model. So its spins don't follow the model, and none of these values can be relied on.", "In this calculation it is a metal. The moment on Ti (0.15 μB) counts as induced, and not as a spin. Induced moments are by Hirshfeld's partitioning.", "All of one atom's couplings add up to: V +43.0 meV. In such a sum each counts as positive where it favours this order. The model fades them out between 12 and 24 Å, and each sum is of the faded ones, though the chief couplings are given whole. Pairs that the crystal's symmetry relates have different couplings in this order, which no Heisenberg model on a rigid lattice would give. One cause may be that the order strains the cell, so that the pairs' lengths differ from those listed by up to 0.06 Å. The couplings are therefore averaged, and then add up to: V +26.1 meV. In the model, parallel spins lie 54 meV per spin above this order, with the structure held.", "Cooled in UppASD, the model ends in a spiral or canted state, 11 meV per spin below this order. That gain is 45.7% of the cooled state's energy. In that state the V–V pairs at 2.56 Å that are parallel in this order have a mean cosine of +0.14, and the V–V pairs at 3.05 Å that are opposed in this order have a mean cosine of −0.14. That is for the averaged couplings. With those that were calculated, a small turn lowers this order's energy markedly, so a canted state or another order may lie lower.", "In a classical Monte Carlo (UppASD) the cooled state orders at 92 K, against 185 K in mean field. Since that state isn't the collinear order that was calculated, neither of its temperatures is given as a value. Couplings from small turns may not hold so far from the calculated order, so they suggest only that turning some spins would lower it. In one direction its order has next to no stiffness, since its layers or chains are hardly coupled or since couplings cancel, and a lone layer or chain of such spins never quite orders. So the Monte Carlo's figure is only an estimate: the temperature at which the order spreads across the finite sample that was simulated, or across one of its layers. Whether and where the real crystal orders would depend on its anisotropy and on quantum fluctuations, which are left out.", "The response is on a k-mesh of 768 points, with a smearing of 0.1 eV.", "A metal's distant couplings converge slowly. In our test on 142 metals of up to 16 atoms, by the force theorem, a k-mesh 1.5 times as fine, with the couplings faded out by 36 Å, changed the mean-field temperature by a median 1%. It changed those stiffnesses and magnon speeds that we would give as values by a median 3%, and one in ten by over 14%, and it reversed the order's stability against small turns in 9 of the metals.", "The remaining notes are on the crystal's structure and ground state.", "The energy above the hull isn't given, since it didn't pass our checks.", "The magnetic order is undecided, since the lowest states are too close to rank with confidence. DFT often gives a metal weak moments that the real one lacks, so this one's may not be real.", "In its magnetic order, a distortion strains the crystal by up to 1.0%, which is averaged out in the structure that is given."]}, "run_times": {"this_property": ["r²SCAN single point (10 atoms, 100 k-points, spin-polarised, light settings): 18 s on 4 vCPUs (AMD EPYC).", "r²SCAN single point with exchange couplings (10 atoms, 768 k-points, spin-polarised): 13 min on 16 vCPUs (Intel Xeon).", "UppASD, classical Heisenberg Monte Carlo temperature scan with the model's ground state (4 spins and 3,290 couplings per cell, supercells of some thousands of spins): 12 min on 4 vCPUs (AMD EPYC).", "Together these used 4.2 vCPU-hours."]}}